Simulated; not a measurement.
{"series": "on hydroxylated anatase TiO₂(001), with 4.7 terminal OH per nm²: first a precursor of Ti binds at O–H and loses OMe as MeOH; and in this step H₂O replaces the grafted group's OMe with OH, releasing MeOH", "what_changes": "the rest of the precursor", "about": "These values are gathered from the members' own records, and the series may have further members that aren't given here. A pair of members is compared in the methods that have both. The methods disagree on it if two put it in opposite orders, each by more than any stated margin, and it's otherwise too close to tell if one is within that margin. Signs are counted likewise. A percentage is null where the mean size is within the margin. Agreement between methods doesn't show that they're right.", "quantities": [{"quantity": "the adsorption energy, in eV", "methods_and_checks": ["Plane-wave PAW DFT on slabs in the DFT code, with no zero-point terms. A learned potential proposed the structures, r²SCAN+rVV10 converged them, and any other method is a single point on those. This sort of step missed our check against measurements. Against 4 measured apparent activation energies, of silanes with silica's OH and of water with Al–CH₃, with zero-point terms added, r²SCAN+rVV10 was off by 0.27 eV on average (31% of their mean size), and too low in 2. On the same structures the error was 0.26 eV (30%) in HSE06-D3(BJ), 0.28 eV (33%) in rev-vdW-DF2, 0.48 eV (56%) in RPBE. Of 5 differences over 0.3 eV between those cases, r²SCAN+rVV10 had the right sign in 3, and was off by 0.45 eV (55%) on average. One reference was measured in supercritical CO₂, and one is our slope through two measured rates. No barrier of a metal precursor, or on a nitride, was checked. As a rough test of energies, one molecule's ligand exchanges in r²SCAN+rVV10 released this share of a whole cycle's measured heat, which includes the film's condensation: 72% for Al₂O₃. RPBE has no dispersion term, so can put a state that dispersion binds, as it does a large adsorbed molecule, far too high. The methods' agreement is therefore also counted without it."], "members": [{"member": "Ti(C₅Me₅)(OMe)₃", "r²SCAN+rVV10": -0.9, "HSE06-D3(BJ)": -0.81, "rev-vdW-DF2": -0.73, "RPBE": -0.12, "ωB97M-V": -0.86}, {"member": "Ti(OMe)₄ monomer", "note": "Its own record lists a doubt. Its path starts with one bond already parted, for which no saddle was located.", "r²SCAN+rVV10": -0.82, "HSE06-D3(BJ)": -0.71, "rev-vdW-DF2": -0.65, "RPBE": -0.09, "ωB97M-V": -0.78}], "agreement": {"margin": 0.03, "all methods but RPBE": {"on_each_member's_sign": {"agree": 2, "disagree": 0}, "on_each_pair's_order": {"agree": 1, "disagree": 0}}, "all methods": {"on_each_member's_sign": {"agree": 2, "disagree": 0}, "on_each_pair's_order": {"agree": 0, "disagree": 0, "too_close_to_tell": 1}}, "HSE06-D3(BJ) against r²SCAN+rVV10": {"on_each_member's_sign": {"agree": 2, "disagree": 0}, "on_each_pair's_order": {"agree": 1, "disagree": 0}, "mean_difference": 0.1, "mean_absolute_difference_as_percent_of_the_mean_size": 11.6, "mean_absolute_difference_in_changes_between_members_as_percent_of_their_mean_size": 25.0}, "rev-vdW-DF2 against r²SCAN+rVV10": {"on_each_member's_sign": {"agree": 2, "disagree": 0}, "on_each_pair's_order": {"agree": 1, "disagree": 0}, "mean_difference": 0.17, "mean_absolute_difference_as_percent_of_the_mean_size": 19.8, "mean_absolute_difference_in_changes_between_members_as_percent_of_their_mean_size": 0.0}, "ωB97M-V against r²SCAN+rVV10": {"on_each_member's_sign": {"agree": 2, "disagree": 0}, "on_each_pair's_order": {"agree": 1, "disagree": 0}, "mean_difference": 0.04, "mean_absolute_difference_as_percent_of_the_mean_size": 4.7, "mean_absolute_difference_in_changes_between_members_as_percent_of_their_mean_size": 0.0}, "RPBE against r²SCAN+rVV10": {"on_each_member's_sign": {"agree": 2, "disagree": 0}, "on_each_pair's_order": {"agree": 0, "disagree": 0, "too_close_to_tell": 1}, "mean_difference": 0.755, "mean_absolute_difference_as_percent_of_the_mean_size": 87.8, "mean_absolute_difference_in_changes_between_members_as_percent_of_their_mean_size": 62.5}}}, {"quantity": "the reaction energy, in eV", "methods_and_checks": ["Plane-wave PAW DFT on slabs in the DFT code, with no zero-point terms. A learned potential proposed the structures, r²SCAN+rVV10 converged them, and any other method is a single point on those. This sort of step missed our check against measurements. Against 4 measured apparent activation energies, of silanes with silica's OH and of water with Al–CH₃, with zero-point terms added, r²SCAN+rVV10 was off by 0.27 eV on average (31% of their mean size), and too low in 2. On the same structures the error was 0.26 eV (30%) in HSE06-D3(BJ), 0.28 eV (33%) in rev-vdW-DF2, 0.48 eV (56%) in RPBE. Of 5 differences over 0.3 eV between those cases, r²SCAN+rVV10 had the right sign in 3, and was off by 0.45 eV (55%) on average. One reference was measured in supercritical CO₂, and one is our slope through two measured rates. No barrier of a metal precursor, or on a nitride, was checked. As a rough test of energies, one molecule's ligand exchanges in r²SCAN+rVV10 released this share of a whole cycle's measured heat, which includes the film's condensation: 72% for Al₂O₃. RPBE has no dispersion term, so can put a state that dispersion binds, as it does a large adsorbed molecule, far too high. The methods' agreement is therefore also counted without it."], "members": [{"member": "Ti(C₅Me₅)(OMe)₃", "r²SCAN+rVV10": 0.01, "HSE06-D3(BJ)": 0.04, "rev-vdW-DF2": 0.08, "RPBE": -0.01, "ωB97M-V": -0.05}, {"member": "Ti(OMe)₄ monomer", "note": "Its own record lists a doubt. In RPBE another of its products lies lower.", "r²SCAN+rVV10": 0.15, "HSE06-D3(BJ)": 0.14, "rev-vdW-DF2": 0.18, "RPBE": 0.04, "ωB97M-V": 0.12}], "agreement": {"margin": 0.03, "all methods but RPBE": {"on_each_member's_sign": {"agree": 1, "disagree": 1}, "on_each_pair's_order": {"agree": 1, "disagree": 0}}, "all methods": {"on_each_member's_sign": {"agree": 1, "disagree": 1}, "on_each_pair's_order": {"agree": 1, "disagree": 0}}, "HSE06-D3(BJ) against r²SCAN+rVV10": {"on_each_member's_sign": {"agree": 1, "disagree": 0, "too_close_to_tell": 1}, "on_each_pair's_order": {"agree": 1, "disagree": 0}, "mean_difference": 0.01, "mean_absolute_difference_as_percent_of_the_mean_size": 25.0, "mean_absolute_difference_in_changes_between_members_as_percent_of_their_mean_size": 28.6}, "rev-vdW-DF2 against r²SCAN+rVV10": {"on_each_member's_sign": {"agree": 1, "disagree": 0, "too_close_to_tell": 1}, "on_each_pair's_order": {"agree": 1, "disagree": 0}, "mean_difference": 0.05, "mean_absolute_difference_as_percent_of_the_mean_size": 62.5, "mean_absolute_difference_in_changes_between_members_as_percent_of_their_mean_size": 28.6}, "ωB97M-V against r²SCAN+rVV10": {"on_each_member's_sign": {"agree": 1, "disagree": 0, "too_close_to_tell": 1}, "on_each_pair's_order": {"agree": 1, "disagree": 0}, "mean_difference": -0.045, "mean_absolute_difference_as_percent_of_the_mean_size": 56.2, "mean_absolute_difference_in_changes_between_members_as_percent_of_their_mean_size": 21.4}, "RPBE against r²SCAN+rVV10": {"on_each_member's_sign": {"agree": 1, "disagree": 0, "too_close_to_tell": 1}, "on_each_pair's_order": {"agree": 1, "disagree": 0}, "mean_difference": -0.065, "mean_absolute_difference_as_percent_of_the_mean_size": 81.2, "mean_absolute_difference_in_changes_between_members_as_percent_of_their_mean_size": 64.3}}}]}